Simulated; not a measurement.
{"formula": "Sr3V2O8", "space_group": "R-3m", "property": "elastic stiffness", "method": {"name": "r²SCAN, from the stresses under small strains with the atoms relaxed, at 0 K", "program": "dft", "known_error": "In our tests of r²SCAN on semiconductors and insulators without moments, the bulk modulus was typically 6% from the measured one (167 crystals), and the shear modulus 4%, mostly too high (57)."}, "notes": ["The remaining notes are on the crystal's structure and ground state.", "In our tests on thirteen oxides of pentavalent V, the gap in r²SCAN was from 13% narrower than the measured one to 30% wider, and more often wider."], "caution": "Some of these results are doubtful; see the notes after them.", "values": {"bulk_modulus_GPa": null, "shear_modulus_GPa": null, "young_modulus_GPa": null, "poisson_ratio": null, "elastically_stable": null, "elastic_constants_GPa": null, "density_g_per_cm3": 4.48}, "structure": {"cell": {"a": 5.609, "c": 20.119}, "sites": [["Sr", "3a", 0, 0, 0], ["Sr", "6c", 0, 0, 0.202], ["V", "6c", 0, 0, 0.4061], ["O", "6c", 0, 0, 0.3219], ["O", "18h", 0.1659, 0.8341, 0.5652]], "relaxed_in": "r²SCAN", "starting_structure": "a calculated one from the Open Quantum Materials Database"}, "ground_state": {"method": "r²SCAN", "program": "dft", "energy_above_hull_meV_per_atom": 0, "magnetic_order": "none"}, "notes_on_the_results": {"notes": ["A strain of about 1% moves atoms by up to 0.21 Å, too far for the stresses to be taken as linear in it, so there are no reliable elastic constants. The crystal is very soft along that motion, or unstable. Atoms of the site O2, counting that element's sites in the structure's order, move furthest, one of them roughly along [110], under the strain ε₁ = +0.2%, ε₂ = +0.8%, ε₄ = −1.3%, ε₅ = −0.7%, ε₆ = +0.9% (x along a and y in the plane of a and b).", "A linear fit to the stresses all the same gives, in GPa, C₁₁ = 122, C₁₂ = 59.6, C₁₃ = 67.2, C₃₃ = 215, C₄₄ = 38.5, C₁₄ = −4.9 (atoms relaxed under strains of about 1%, x along a and y in the plane of a and b). Hill's mean of those gives a bulk modulus of 90.7 GPa and a shear modulus of 37.8 GPa. These numbers may be far off, and don't count as results.", "The remaining notes are on the crystal's structure and ground state.", "The crystal's relaxation began in space group C2 with 13 atoms in the primitive cell, and ended within 0.03 Å of the higher symmetry of space group R-3m."]}, "run_times": {"this_property": ["r²SCAN relaxation in a fixed cell for the elastic constants, 8 runs (13 atoms, 100 k-points): from 15 s (5 steps) to 38 s (7 steps) on 16 vCPUs (AMD EPYC), summing to 3.1 min."]}}